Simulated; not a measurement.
{"formula": "MoNiB", "space_group": "P2_1/m", "property": "Bader charges", "method": {"name": "r²SCAN, with Bader's analysis of the density", "program": "our DFT code", "known_error": "In our tests on over 100 crystals, our DFT code's and VASP's mean charges of an element differed by 0.01 e in the median, and by about 0.3 e at most, in perchlorates, where our DFT code's match a calculation with all the electrons."}, "notes": ["Sites are numbered by element in the order of the structure's list, and are given only where an element's atoms differ by 0.05 e or more.", "A Bader charge is not an oxidation state: in a salt it's usually smaller, and in an alloy it also counts how the atoms share the space.", "Our own script averages the atoms' charges, and gives any maximum of the density on a bond between two like atoms of a non-metal or metalloid to those atoms.", "Electrons between the atoms, as in an electride, count as an atom's unless the density has a maximum there."], "caution": "The crystal's structure or ground state is in some doubt; see the notes after the results.", "values": {"mean_charges_e": {"Mo": 0.91, "Ni": -0.16, "B": -0.74}, "charges_of_unlike_sites_e": {"Mo1": 0.94, "Mo2": 0.88, "Mo3": 0.9, "B1": -0.62, "B2": -0.86, "B3": -0.76}, "mean_basin_volumes_Å3": {"Mo": 12.3, "Ni": 9.8, "B": 8.6}}, "structure": {"cell": {"a": 5.749, "b": 3.242, "c": 9.882, "beta": 90.23}, "sites": [["Mo", "2e", 0.0286, 0.25, 0.2118], ["Mo", "2e", 0.5299, 0.25, 0.1155], ["Mo", "2e", 0.6442, 0.25, 0.4223], ["Ni", "2e", 0.0075, 0.25, 0.5867], ["Ni", "2e", 0.1484, 0.25, 0.962], ["Ni", "2e", 0.6346, 0.25, 0.7003], ["B", "2e", 0.2302, 0.25, 0.4141], ["B", "2e", 0.2681, 0.25, 0.7483], ["B", "2e", 0.7683, 0.25, 0.911]], "relaxed_in": "r²SCAN", "starting_structure": "a calculated one from the Alexandria database"}, "ground_state": {"method": "r²SCAN", "program": "our DFT code", "energy_above_hull_meV_per_atom": 54, "magnetic_order": "none"}, "notes_on_the_results": {"notes": ["The remaining notes are on the crystal's structure and ground state.", "Another structure of this formula, one built by analogy with a form of MoCoB, in space group Pnma, lies 39 meV per atom below the crystal."]}, "run_times": {"this_property": ["Our DFT code, r²SCAN single point with Bader charges (18 atoms, 480 k-points): 49 s on 16 vCPUs (Intel Xeon)."]}}